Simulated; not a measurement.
{"formula": "C2H14N6O6P2Zn", "space_group": "Fdd2", "property": "relaxed structure and formation energy", "method": {"name": "r²SCAN+rVV10", "program": "dft", "known_error": "On molecular and organic crystals with hydrogen in our tests, none with a Hubbard U, it put 14 formation energies 0.1 eV per atom below their measured enthalpies, and made volumes 5% too small, on average. Its competing phases and elements may have used any of our builds. Put on one zero, their energies agreed within 0.13 meV per atom in nine of ten, but about one magnetic run in fifty ended in another state."}, "notes": ["The hull is built from a list of measured and predicted phases of these elements, in the same method. Most of those were relaxed by a learned potential and then loosely by DFT, which in a few left the potential's cell as it was.", "The formation energy leaves out zero-point energy, which matters with so much hydrogen, and in our tests those of compounds rich in N–H bonds lay 0.06 to 0.19 eV per atom below their measured enthalpies.", "An organic compound can lie far above the hull and still keep, since its bonds change only over high barriers.", "The groups are judged by their atoms' distances, and leave out bonds to metals.", "A label such as O1 counts that element's sites, in the structure's order.", "Our list of phases has no other structure of this formula, so none was compared.", "The gap in r²SCAN+rVV10 is typically 20 to 30% too narrow, by our tests."], "structure": {"cell": {"a": 11.465, "b": 14.993, "c": 14.33}, "sites": [["Zn", "8a", 0, 0, 0.0002], ["C", "16b", 0.1174, 0.1129, 0.5571], ["P", "16b", 0.1224, 0.1708, 0.0774], ["O", "16b", 0.0443, 0.0888, 0.0912], ["O", "16b", 0.0965, 0.224, 0.9908], ["O", "16b", 0.1184, 0.2281, 0.1672], ["N", "16b", 0.0365, 0.1142, 0.6238], ["N", "16b", 0.0553, 0.2968, 0.8068], ["N", "16b", 0.1202, 0.1762, 0.4923], ["H", "16b", -0.0042, 0.291, 0.7546], ["H", "16b", 0.0196, 0.3339, 0.1306], ["H", "16b", 0.012, 0.3889, 0.3219], ["H", "16b", 0.0435, 0.0691, 0.6759], ["H", "16b", 0.052, 0.2196, 0.4883], ["H", "16b", 0.0703, 0.423, 0.6899], ["H", "16b", 0.059, 0.2519, 0.8595]], "relaxed_in": "r²SCAN+rVV10", "before_relaxation": {"source": "a measured one from the Crystallography Open Database", "space_group": "Fdd2", "cell": {"a": 11.728, "b": 15.211, "c": 14.182}, "sites": [["Zn", "8a", 0, 0, 0], ["C", "16b", 0.1149, 0.1154, 0.5554], ["P", "16b", 0.1222, 0.1681, 0.0784], ["O", "16b", 0.0463, 0.088, 0.091], ["O", "16b", 0.0966, 0.2218, 0.9928], ["O", "16b", 0.1196, 0.2222, 0.1698], ["N", "16b", 0.0346, 0.1187, 0.6212], ["N", "16b", 0.0626, 0.2991, 0.8068], ["N", "16b", 0.1215, 0.1772, 0.491], ["H", "16b", 0.0004, 0.2958, 0.7587], ["H", "16b", 0.0227, 0.3326, 0.1208], ["H", "16b", 0.024, 0.385, 0.3224], ["H", "16b", 0.0306, 0.0718, 0.6706], ["H", "16b", 0.0655, 0.2268, 0.491], ["H", "16b", 0.068, 0.4243, 0.6914], ["H", "16b", 0.0694, 0.2524, 0.8561]]}}, "values": {"formation_energy_eV_per_atom": -0.867, "energy_above_hull_meV_per_atom": 67, "cohesive_energy_eV_per_atom": 4.18, "band_gap_eV": 5.54, "gap_is_direct": true, "least_direct_gap_eV": 5.54, "density_g_per_cm3": 1.86, "volume_Å3_per_atom": 9.93, "magnetic_order": "none", "covalent_groups_of_non_metals_per_formula_unit": {"CH6N3": 2, "HPO3": 2}, "dimensions_of_bonding": 3, "is_polar": true, "nearest_neighbours_Å": {"N–H": 1.01, "C–N": 1.33, "P–H": 1.41, "P–O": 1.51, "Zn–O": 1.93}, "neighbours": {"Zn": "4 O (2 at 1.93 and 2 at 1.95 Å) [ZnO₄ tetrahedron, angles 95 to 120°]", "C": "3 N at 1.33 Å", "P": "1 H at 1.41 Å and 3 O (1 at 1.51, 1 at 1.53 and 1 at 1.55 Å)", "O1 and O3": "1 P at 1.53 to 1.55 Å and 1 Zn at 1.93 to 1.95 Å (P–O–Zn 125 to 128°)", "O2": "1 P at 1.51 Å", "N1, N2 and N3": "2 H at 1.01 to 1.02 Å (120 to 121° apart) and 1 C at 1.33 Å", "H1, H5, H6 and H7": "1 N at 1.01 to 1.02 Å, facing 1 O at 1.83 to 1.97 Å (N–H···O 149 to 177°)", "H2 and H4": "1 N at 1.01 Å, facing 1 O at 2.02 to 2.12 Å (N–H···O 145 to 170°)", "H3": "1 P at 1.41 Å"}, "lowest_mixture_of_other_formulas": [{"formula": "NH4Zn(NH3)PO4", "space_group": "P2_1/c", "share_of_atoms": 0.452, "formation_energy_eV_per_atom": -1.19}, {"formula": "NH4PO2N2H4", "space_group": "P2_1/c", "share_of_atoms": 0.301, "formation_energy_eV_per_atom": -0.828, "structure_is_from": "the Materials Project"}, {"formula": "(NH4)4P2O7", "space_group": "C2/c", "share_of_atoms": 0.125, "formation_energy_eV_per_atom": -1.087, "structure_is_from": "the Materials Project"}, {"formula": "C", "share_of_atoms": 0.065}, {"formula": "N2", "space_group": "P4_2/mnm", "share_of_atoms": 0.043, "formation_energy_eV_per_atom": -0.047, "structure_is_from": "the Materials Project"}, {"formula": "ZnP2N4", "space_group": "R-3", "share_of_atoms": 0.015, "formation_energy_eV_per_atom": -0.626, "structure_is_by_analogy": true}], "energy_above_that_mixture_meV_per_atom": 67}, "measured": ["Measured at 298 K: a = 11.728 Å, b = 15.211 Å and c = 14.182 Å (Harrison et al., Journal of the Chemical Society Dalton Transactions, 2001; COD 7010666). The relaxed volume is 2.6% smaller. In the measured cell, the relaxed fractional coordinates put every atom but H within 0.10 Å of its measured place, and every H within 0.20 Å. A measured place of H is often rough, above all where it was found with X-rays, which hardly see H and put it too near the atom that it is bonded to.", "Measured: volume 10.20 Å³/atom (298 K, diffraction)."], "notes_on_the_results": {"notes": ["DFT reaches this structure both by itself and after a learned potential has taken the relaxation's first steps. No distortion of lower symmetry was looked for, except any that an order of spins or orbitals brings, so the crystal may be unstable against one.", "Through its 4 O, Zn shares corners with 4 P. Through its 3 N, C shares no corner. Through its 3 O, P shares corners with 2 Zn.", "The formation energy is relative to hcp Zn, graphite, black P (measured enthalpies usually start from red P or else from white P, which lies higher), O₂ molecules, N₂ molecules and H₂ molecules.", "The relaxed crystal is itself among the listed phases, one from the Materials Project, and the Materials Project or the COD lists a sample in its space group.", "No moments survive from a start with parallel spins.", "The band gap is direct, at Γ."]}, "run_times": {"relaxation_and_ground_state": ["The learned potential PET-MAD, first guess at the structure, which DFT may not use (62 atoms): 23 s on 4 vCPUs (AMD EPYC).", "r²SCAN+rVV10 single point, 2 runs (62 atoms, 16 k-points, spin-polarised): 23 to 25 s each on 16 vCPUs (AMD EPYC).", "r²SCAN+rVV10 relaxation, 4 runs (62 atoms): from 24 s (16 k-points, 4 steps) to 38 s (16 k-points, 10 steps) on 16 vCPUs (AMD EPYC), summing to 1.9 min.", "r²SCAN+rVV10 single point with band energies, 2 runs (62 atoms, 16 k-points): 13 s (bands at 4 k-points) and 44 s (bands at 48 k-points) on 16 vCPUs (AMD EPYC).", "Together these used 60 vCPU-minutes."]}}